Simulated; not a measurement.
{"formula": "Zr6MoIr5", "space_group": "Cmmm", "property": "optical response and colour of a metal", "method": {"name": "r²SCAN", "program": "dft", "known_error": "In our tests on 21 metals, its reflectance near 633 nm missed the measured one by 4 percentage points in the median, but by 19 to 28 in copper, TiN and AuAl₂, and in an earlier test by 38 in VN."}, "notes": ["The spectrum is that of independent particles, without local fields or spin–orbit coupling. The free electrons' damping isn't calculated, but taken as 0.1 eV. The transitions between bands are smeared by 0.1 eV, and their lifetimes, which would smooth peaks and dips, are left out.", "A reflectance is a flat surface's at normal incidence, and the colour is that of its mirror reflection in daylight. They and ε are means over polarisations. The film is free-standing and has that mean ε, and the sunlight is AM1.5G. The sphere is far smaller than the wavelength, and a value for a range is a mean over photon energy.", "The lowest plasmon is taken as the first energy at which ε₁ rises through zero with an ε₂ under 2, or under 5 if that zero is sharp. The strongest peak of energy loss can lie far higher. Over 8 eV ε₁ often grazes zero, so the plasmon can be many eV wide, and another zero could have counted. Its energy hasn't been tested against measurement."], "structure": {"cell": {"a": 4.617, "b": 13.853, "c": 6.699}, "sites": [["Zr", "4k", 0, 0, 0.25], ["Zr", "8n", 0, 0.3335, 0.251], ["Mo", "2b", 0.5, 0, 0], ["Ir", "2c", 0.5, 0, 0.5], ["Ir", "4i", 0, 0.1674, 0], ["Ir", "4j", 0, 0.1679, 0.5]], "relaxed_in": "r²SCAN", "starting_structure": "a calculated one from the Alexandria database"}, "values": {"unscreened_plasma_energy_of_free_electrons_eV": 4.89, "least_unscreened_plasma_energy_over_polarisations_eV": 4.61, "polarisation_of_plasmon_and_onset": "along c", "lowest_plasmon_eV": 11.76, "interband_onset_eV": null, "reflectance_percent": {"450 nm": 50, "550 nm": 52, "633 nm": 54, "650 nm": 54}, "permittivity_at_633_nm": {"ε1": 2.2, "ε2": 23}, "interband_ε2": {"0.5 eV": 65, "0.75 eV": 41, "1 eV": 30, "1.25 eV": 24, "1.5 eV": 23, "2 eV": 22, "3 eV": 18, "5 eV": 13}, "colour_CIELAB": {"L*": 77, "a*": 1, "b*": 2, "C*": 2}, "sunlight_absorbed_by_an_opaque_piece_percent": 41, "daylight_through_a_10_nm_film_percent": 22, "width_of_hyperbolic_range_eV": 0.0, "absorption_of_a_small_sphere_in_water_um2_per_um3": {"400 to 700 nm": 12, "700 to 1350 nm": 5.5}, "mean_interband_ε2_from_800_to_2500_nm": 34}, "ground_state": {"method": "r²SCAN", "program": "dft", "energy_above_hull_meV_per_atom": 43, "magnetic_order": "none"}, "notes_on_the_results": {"notes": ["The free electrons' plasma energy is 4.89 eV (4.6 along a, 4.6 along b and 5.4 along c). The plasmon is given for light polarised along c, where the crystal conducts best. That polarisation's ε₁ first rises through zero at 1.84 eV, but with an ε₂ of 18 that is too damped to count as a plasmon. The lowest zero that is sharp, or has little loss, is the plasmon at 11.76 eV.", "For light polarised along c, the ε₂ of the transitions between bands is already over 1 at 0.3 eV, the lowest energy that is looked at, so no onset is given. A clear window, in which it stays under 1 just above the plasmon, is looked for only where the plasmon lies under 5 eV.", "At 633 nm, depending on the polarisation, it reflects 56% along a, 56% along b and 50% along c, a contrast of 6 points.", "The absorption of a small sphere of it in water has no strong, clear peak between 0.5 and 5 eV, but rises to 40 μm² per μm³ by 5 eV. The sphere's plasmon needs ε₁ near −3.5 and a small ε₂.", "From 1.35 eV to 1.83 eV, ε₁ is negative for one polarisation and positive for another, and that is the widest of several such stretches. But to count as hyperbolic it has to be larger in size than ε₂ in both, and no such range is 0.05 eV wide. Within that stretch it comes nearest at 1.67 eV, where ε is 3.0 + 25i along a, 4.0 + 25i along b and −3.2 + 19i along c."]}, "run_times": {"this_property": ["r²SCAN single point with independent-particle optics (12 atoms, 320 k-points, 80-point k-mesh for the optics, 211 bands, k·p interpolation between the k-points): 3.0 min on 4 vCPUs (AMD EPYC)."]}}